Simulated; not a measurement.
{"formula": "SiSe", "space_group": "Cmc2_1", "property": "lattice thermal conductivity", "of": {"temperature_K": 600}, "method": {"name": "the phonons' Boltzmann equation with three-phonon, four-phonon and isotope scattering, and wave-like tunnelling between branches, on forces from r²SCAN+rVV10", "program": "The DFT code, phono3py 4.13 and FourPhonon 1.3, with our own scripts for the force constants", "known_error": "In our test of r²SCAN+rVV10 near 300 K on 14 crystals of layers or chains, and none of molecules, it was typically a factor of 1.4 from the measured value, and mostly too high."}, "notes": ["The conductivity is a mean over directions, for the perfect lattice as it is at 0 K, whether or not that survives to this temperature.", "The force constants were fitted to the forces in 192 randomly displaced supercells, with Born charges found by perturbation theory with r²SCAN.", "Across weak bonds the value is the least sure: in three layered crystals, other random supercells moved it by 11 to 24%, and the ratio of the best direction to the worst by up to 37%.", "The strongest bonds set the cubic forces' share, which says little of a loosely held atom.", "The carriers' medians are weighted by the heat that each mode carries, and that of the free path needn't be the product of the other two. These medians follow whichever modes still carry the heat, so more scattering can raise them.", "The carriers' speed along a direction is only its part that way, and the figures that name no direction are of the mean.", "Branches are counted from the lowest at each wavevector.", "The phonons' mesh has 3,570 wavevectors, and a listed mode's share of the heat is that of all its equivalent wavevectors together. The modes nearest Γ also stand for the longer waves that the mesh misses, so their shares, and those of the lowest frequencies, depend on the mesh. The four-phonon rates are sampled at random, so the lifetime and share of a mode that is scattered mostly that way can be far off.", "Tunnelling between branches is in the conductivity, and is left out of the shares of the heat and of the medians.", "The grains' walls are taken to scatter every phonon. The values by axis within one grain have the bulk crystal's tunnelling.", "Wavevectors q are in the reciprocal axes of the conventional cell."], "caution": "The crystal's structure or ground state is in some doubt; see the notes after the results.", "structure": {"cell": {"a": 3.506, "b": 14.032, "c": 3.967}, "sites": [["Si", "4a", 0, 0.0457, 0], ["Se", "4a", 0, 0.3493, 0.4433]], "relaxed_in": "r²SCAN+rVV10", "starting_structure": "a calculated one from the Alexandria database"}, "values": {"conductivity_W_per_m_K": 4.7, "conductivity_by_axis_W_per_m_K": {"a": 7.5, "b": 0.62, "c": 6.0}, "isotopically_pure_conductivity_W_per_m_K": 4.8, "conductivity_in_100_nm_grains_W_per_m_K": 3.7, "conductivity_by_axis_within_one_100_nm_grain_W_per_m_K": {"a": 5.4, "b": 0.39, "c": 5.3}, "frequency_below_which_heat_is_carried_in_100_nm_grains_cm-1": {"50%": 97, "90%": 281}, "percent_of_heat_by_the_lowest_three_branches_in_100_nm_grains": 47, "lattice_thermal_diffusivity_mm2_per_s": 2.9, "isochoric_heat_capacity_MJ_per_m3_K": 1.63, "heat_carriers": {"median_free_path_nm": 10, "median_speed_km_per_s": 3.0, "median_lifetime_ps": 3.6, "percent_of_heat_capacity_that_carries_half_the_heat": 4.6}, "heat_carriers_along_the_best_direction": {"median_speed_km_per_s": 3.0, "median_lifetime_ps": 5.5, "percent_of_heat_capacity_that_carries_half_the_heat": 1.2}, "heat_carriers_along_the_worst_direction": {"median_speed_km_per_s": 1.4, "median_lifetime_ps": 26, "percent_of_heat_capacity_that_carries_half_the_heat": 0.1}, "frequency_below_which_heat_is_carried_cm-1": {"50%": 78, "90%": 258}, "percent_of_heat_by_frequency_cm-1": {"0 to 50": 33, "50 to 100": 28, "100 to 150": 18, "150 to 200": 5, "200 to 250": 6, "250 to 300": 4, "300 to 350": 2, "over 350": 5}, "percent_of_heat_by_branch": {"1": 12, "2": 14, "3": 31, "4": 8, "5": 11, "6": 5, "7 to 12": 19}, "modes_that_carry_the_most_heat": [{"branch": 3, "at": "q = (1/21, 0, 0)", "equivalent_wavevectors": 2, "frequency_cm-1": 29, "speed_km_per_s": 6.2, "lifetime_ps": 110, "percent_of_heat": 3.8}, {"branch": 3, "at": "q = (1/21, 0, 1/17)", "equivalent_wavevectors": 4, "frequency_cm-1": 30, "speed_km_per_s": 5.6, "lifetime_ps": 44, "percent_of_heat": 2.4}, {"branch": 3, "at": "q = (1/21, 1/5, 1/17)", "equivalent_wavevectors": 8, "frequency_cm-1": 33, "speed_km_per_s": 5.3, "lifetime_ps": 23, "percent_of_heat": 2.0}, {"branch": 3, "at": "q = (1/21, 1/5, 0)", "equivalent_wavevectors": 4, "frequency_cm-1": 32, "speed_km_per_s": 5.7, "lifetime_ps": 36, "percent_of_heat": 1.9}, {"branch": 2, "at": "q = (0, 0, 1/17)", "equivalent_wavevectors": 2, "frequency_cm-1": 9, "speed_km_per_s": 1.9, "lifetime_ps": 330, "percent_of_heat": 1.3}, {"branch": 3, "at": "q = (2/21, 1/5, 1/17)", "equivalent_wavevectors": 8, "frequency_cm-1": 58, "speed_km_per_s": 5.3, "lifetime_ps": 14, "percent_of_heat": 1.1}, {"branch": 3, "at": "q = (2/21, 1/5, 2/17)", "equivalent_wavevectors": 8, "frequency_cm-1": 60, "speed_km_per_s": 5.1, "lifetime_ps": 14, "percent_of_heat": 0.9}, {"branch": 3, "at": "q = (2/21, 0, 1/17)", "equivalent_wavevectors": 4, "frequency_cm-1": 56, "speed_km_per_s": 5.5, "lifetime_ps": 20, "percent_of_heat": 0.8}], "heat_capacity_weighted_anharmonic_linewidth_percent_of_frequency": 3.2, "that_linewidth_without_four_phonon_scattering_percent": 2.0, "cubic_forces_at_classical_thermal_displacements_percent_of_harmonic": 22, "four_phonon_percent_of_heat_carrying_phonons_scattering": 25, "tunnelling_percent_of_conductivity": 2}, "ground_state": {"method": "r²SCAN+rVV10", "program": "dft", "energy_above_hull_meV_per_atom": 47, "magnetic_order": "none"}, "notes_on_the_results": {"notes": ["The conductivity would be 51% higher without four-phonon scattering, and 5% lower in the relaxation-time approximation. The rise without four-phonon scattering is more than those collisions' share suggests, partly since it rests on modes with little other scattering, which are sampled coarsely.", "Our own correction for the longest sound waves, which phono3py's mesh samples poorly, gives 6% of the conductivity.", "By the fitted force constants, the lowest optical mode at Γ is 69 cm⁻¹, moving the atoms mostly along c, with 67% of its kinetic energy on Si and 33% on Se; and the lowest mode of the waves that double the cell, at q = (1/2, 1/2, 0), is 17 cm⁻¹, moving the atoms mostly along c, with 100% of its kinetic energy on Se. Under 40 cm⁻¹ the fit can be off by tens of cm⁻¹, and can hide a weak instability.", "A separate calculation of its harmonic spectrum, by frozen waves, found no imaginary mode at its own wavevectors.", "The remaining notes are on the crystal's structure and ground state.", "At its size, the gap in r²SCAN+rVV10 is typically 20 to 40% too narrow, by our tests, and can be under half the real one."]}, "run_times": {"this_property": ["Drawing of randomly displaced supercells: 1 s on 4 vCPUs (Intel Xeon).", "r²SCAN+rVV10 single point, 76 runs: from 7 s (32 atoms, 2×2×2 k-mesh) to 23 s (32 atoms, 18 k-points) on 16 vCPUs (AMD EPYC), summing to 14 min.", "r²SCAN+rVV10 single point, 120 runs: from 8 s (20 atoms, 2×2×2 k-mesh) to 20 s (24 atoms, 12 k-points) on 4 vCPUs (AMD EPYC), summing to 28 min.", "r²SCAN DFPT permittivity and Born charges with their ground state (4 atoms, 450 k-points, 1,440-point k-mesh for the density and further k-points of its own for the field's response): 44 s on 4 vCPUs (AMD EPYC).", "phono3py and FourPhonon, phonon Boltzmann transport with three-phonon scattering and randomly sampled four-phonon processes, after a fit of force constants to given forces (4 atoms, 3,570 three-phonon q-points): 6.0 min on 16 vCPUs (Intel Xeon).", "Together these used 7.3 vCPU-hours."]}}